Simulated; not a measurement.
{"formula": "Y3Rh2", "space_group": "I4/mcm", "property": "relaxed structure and formation energy", "method": {"name": "r²SCAN", "program": "dft", "known_error": "On alloys and other crystals with few anions or none in our tests, it missed measured formation enthalpies by 0.05 eV per atom and volumes by 1.5% on average. Its competing phases and elements may have used any of our builds. Put on one zero, their energies agreed within 0.13 meV per atom in nine of ten, but about one magnetic run in fifty ended in another state."}, "notes": ["A learned potential took the relaxation's first steps, and DFT finished it. No distortion of lower symmetry was looked for, except any that an order of spins or orbitals brings, so the crystal may be unstable against one.", "The hull is built from a list of measured and predicted phases of these elements, in the same method. Most of those were relaxed by a learned potential and then loosely by DFT, which in a few left the potential's cell as it was.", "In our tests the cohesive energies of 22 transition metals missed by 0.4 eV per atom on average, and a compound carries its elements' errors in proportion.", "The states at the Fermi level are averaged over about 0.1 eV.", "A label such as Y1 counts that element's sites, in the structure's order.", "The formation energy is relative to hcp Y (ferromagnetic in r²SCAN, unlike the real metal; the moments lower that metal by about 40 meV per Y atom) and fcc Rh."], "caution": "Some of these results are doubtful; see the notes after them.", "values": {"formation_energy_eV_per_atom": -0.754, "energy_above_hull_meV_per_atom": 10, "cohesive_energy_eV_per_atom": 5.4, "band_gap_eV": 0.0, "states_at_fermi_level_per_eV_per_atom": 0.58, "unenhanced_sommerfeld_coefficient_mJ_per_K2_per_mol_of_atoms": 1.37, "density_g_per_cm3": 6.89, "volume_Å3_per_atom": 22.78, "magnetic_order": "none", "dimensions_of_bonding": 3, "is_polar": false, "nearest_neighbours_Å": {"Y–Rh": 2.73}, "neighbours": {"Y1": "4 Rh at 2.89 Å and 10 Y (2 at 3.46 and 8 at 3.67 Å)", "Y2": "6 Rh (2 at 2.84, 2 at 3.11 and 2 at 3.24 Å) and 7 Y (1 at 3.46, 4 at 3.60 and 2 at 3.70 Å)", "Y3": "4 Rh (2 at 2.73 and 2 at 2.83 Å) and 10 Y (4 at 3.52, 4 at 3.63 and 2 at 3.70 Å)", "Y4": "6 Rh at 2.88 to 3.48 Å and 9 Y at 3.45 to 3.69 Å", "Y5": "6 Rh (5 at 2.75 to 3.06 and 1 at 3.45 Å) and 8 Y at 3.33 to 3.69 Å", "Rh1": "8 Y at 2.91 Å and 2 Rh at 2.95 Å", "Rh2": "8 Y at 3.03 Å and 2 Rh at 3.35 Å", "Rh3": "8 Y (4 at 2.90 and 4 at 2.95 Å) and 2 Rh at 2.95 and 3.35 Å", "Rh4 and Rh6": "8 Y (6 at 2.73 to 2.91 and 2 at 3.24 to 3.28 Å) and 1 Rh at 3.11 to 3.38 Å", "Rh5": "10 Y at 2.89 to 3.48 Å and 1 Rh at 3.38 Å"}, "lowest_mixture_of_other_formulas": [{"formula": "Y5Rh3", "space_group": "P4/ncc", "share_of_atoms": 0.8, "formation_energy_eV_per_atom": -0.737, "structure_is_by_analogy": true}, {"formula": "YRh", "space_group": "Pm-3m", "share_of_atoms": 0.2, "formation_energy_eV_per_atom": -0.874, "structure_is_from": "the Materials Project"}], "energy_above_that_mixture_meV_per_atom": 10}, "measured": ["Measured: band gap 0 eV (a metal, no gap)."], "structure": {"cell": {"a": 11.244, "c": 25.226}, "sites": [["Y", "4b", 0, 0.5, 0.25], ["Y", "8g", 0, 0.5, 0.1127], ["Y", "8h", 0.1484, 0.6484, 0], ["Y", "32m", 0.0766, 0.203, 0.0712], ["Y", "32m", 0.0803, 0.21, 0.3068], ["Rh", "4a", 0, 0, 0.25], ["Rh", "4c", 0, 0, 0], ["Rh", "8f", 0, 0, 0.133], ["Rh", "8h", 0.4023, 0.9023, 0], ["Rh", "16l", 0.1536, 0.6536, 0.3113], ["Rh", "16l", 0.1781, 0.6781, 0.1066]], "relaxed_in": "r²SCAN", "before_relaxation": {"source": "a calculated one from the Materials Project", "space_group": "I4/mcm", "cell": {"a": 11.221, "c": 25.091}, "sites": [["Y", "4b", 0, 0.5, 0.25], ["Y", "8g", 0, 0.5, 0.1127], ["Y", "8h", 0.1477, 0.6477, 0], ["Y", "32m", 0.0762, 0.2035, 0.0716], ["Y", "32m", 0.081, 0.2099, 0.3066], ["Rh", "4a", 0, 0, 0.25], ["Rh", "4c", 0, 0, 0], ["Rh", "8f", 0, 0, 0.1332], ["Rh", "8h", 0.4022, 0.9022, 0], ["Rh", "16l", 0.1538, 0.6538, 0.3109], ["Rh", "16l", 0.1784, 0.6784, 0.1063]]}}, "notes_on_the_results": {"notes": ["Another structure of this formula, one built by analogy with a form of Sm₃Rh₂, in space group R-3, lies 3 meV per atom below the crystal, which counts as a tie, and its volume is about 3% larger.", "The relaxed crystal is itself among the listed phases, one from the Materials Project, and the Materials Project or the COD lists a sample in its space group.", "No lower state came from starting with parallel or opposed spins."]}, "run_times": {"relaxation_and_ground_state": ["The learned potential PET-MAD, first guess at the structure, which DFT may not use (70 atoms): 15 s on 4 vCPUs (Intel Xeon).", "r²SCAN single point, 16 runs: from 20 s (70 atoms, 9 k-points, spin-polarised) to 3.8 min (70 atoms, 32 k-points, spin-polarised, light settings) on 16 vCPUs (AMD EPYC), summing to 21 min.", "r²SCAN relaxation (70 atoms, 32 k-points, 5 steps): 47 s on 16 vCPUs (AMD EPYC).", "r²SCAN single point with band energies (70 atoms, 32 k-points, bands at 40 k-points): 88 s on 16 vCPUs (AMD EPYC).", "Together these used 6.2 vCPU-hours."]}}